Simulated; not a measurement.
{"material": "amorphous Ti₀.₆La₀.₄O₁.₈ on 4H-SiC", "family": "amorphous insulators on GaN and silicon carbide", "design": {"channel": "4H-SiC", "host": "Ti", "guest": "La", "share": 0.4, "nitrogen": 0}, "what": "one cell of amorphous Ti₀.₆La₀.₄O₁.₈", "formula": "La14Ti21O63", "method": "Quenched from the melt with the learned potential PET-MAD, which also gave the vibrations, and relaxed with its cell in r²SCAN (our DFT code). The gap with vibrations is from one snapshot, so its difference from the gap at rest is noisy. A gap is at Γ. It passes over one filled level for every 20 anions, and up to as many empty ones that are spread over fewer than ten atoms. The optical permittivity is from r²SCAN in VASP.", "check_against_measurements": {"summary": "Barriers for holes were compared with 18 photoemission values from three groups, mostly of simple oxides on GaN. A change of insulator within one group's values was 0.63 eV off, against 1.03 eV for predicting no change, but among the metal oxides alone it was hardly better than predicting no change. Barriers for electrons failed the same check (1.6 eV off, no better than no change), and oxynitrides, the interface's own dipole and the other properties are unchecked.", "properties": {"barrier for holes": {"bar": "missed, with an error in a change of 0.63 eV, where 0.5 was allowed and predicting no change gives 1.03", "least_change_taken_as_resolved": "0.65 eV"}}, "failed": {"barrier for electrons": "an error in a change of 1.63 eV, against a bar of 0.50 and 1.60 for predicting no change"}}, "known_limit": "Against 12 measured cases on GaN and SiC, ten of this method's conduction edges were within about 0.8 eV, as often high as low. MgO's was about 3 eV too low, and that of an oxide of Al and Ti 1.5 eV too high. So a change in the barrier for electrons between insulators was no better than predicting none.", "caveats": ["By our own rule, a cell is partly crystallised if its cations' strongest Bragg peak is over half a perfect crystal's. Glassy ones have 0.15 to 0.4 of it, and some lie between.", "The hybrid's gaps of these glasses can miss those of real films by about 2 eV either way. Silica's is 9.9 eV against a measured 8.9 (Afanas'ev and Stesmans, 2000), and MgO's barriers on GaN are 2.3 eV for holes and 0.1 for electrons, against a measured 1.2 and 2.8 (Supardan and colleagues, 2019)."], "quench_ps": 13.8, "partly_crystallised": false, "density_g_cm3": 4.63, "optical_permittivity_zz": 4.334, "gap_ev": {"r2scan": 3.789, "hse06": 5.008, "dielectric_dependent_pbe0": 5.589, "dielectric_dependent_pbe0_with_vibrations": 5.03}, "cations": {"La": {"anions_around": 7.571, "median_bond_angstrom": 2.507}, "Ti": {"anions_around": 5.095, "median_bond_angstrom": 1.888}}, "largest_force_left_ev_angstrom": 0.038, "structure_from_learned_potential": {"lattice_angstrom": [[11.258, 0.0, 0.0], [0.0, 11.258, 0.0], [0.0, 0.0, 11.258]], "sites_fractional": [["O", 0.8606, 0.5318, 0.9832], ["La", 0.175, 0.3526, 0.7554], ["La", 0.6264, 0.0984, 0.0525], ["O", 0.2073, 0.9346, 0.6176], ["Ti", 0.6747, 0.1104, 0.7281], ["Ti", 0.2045, 0.0966, 0.5849], ["O", 0.7131, 0.2501, 0.4484], ["O", 0.0694, 0.6788, 0.6721], ["Ti", 0.2754, 0.1517, 0.0484], ["O", 0.8138, 0.8667, 0.4081], ["O", 0.6065, 0.5934, 0.4797], ["O", 0.6014, 0.7873, 0.3465], ["O", 0.2125, 0.1261, 0.428], ["O", 0.925, 0.3036, 0.1641], ["Ti", 0.8065, 0.2829, 0.2878], ["Ti", 0.5811, 0.1631, 0.4373], ["O", 0.829, 0.1787, 0.9709], ["O", 0.0877, 0.118, 0.04], ["O", 0.6221, 0.0129, 0.8481], ["La", 0.9731, 0.8606, 0.6319], ["O", 0.1914, 0.8678, 0.2512], ["Ti", 0.7216, 0.6912, 0.7578], ["O", 0.2733, 0.263, 0.9282], ["O", 0.4018, 0.4528, 0.0442], ["O", 0.2906, 0.0077, 0.9774], ["O", 0.4859, 0.9407, 0.1597], ["O", 0.4608, 0.2324, 0.3464], ["O", 0.0107, 0.3567, 0.9314], ["O", 0.8585, 0.1169, 0.3198], ["Ti", 0.4656, 0.2703, 0.6848], ["O", 0.4032, 0.755, 0.2454], ["Ti", 0.3001, 0.2024, 0.315], ["O", 0.6761, 0.2304, 0.2057], ["Ti", 0.3536, 0.9163, 0.2703], ["O", 0.7748, 0.2465, 0.7045], ["O", 0.7764, 0.0154, 0.6399], ["O", 0.0147, 0.4349, 0.6381], ["Ti", 0.0551, 0.8877, 0.3537], ["La", 0.5488, 0.3999, 0.2079], ["O", 0.0825, 0.1673, 0.6579], ["O", 0.1248, 0.514, 0.1175], ["Ti", 0.4954, 0.6539, 0.3695], ["La", 0.1054, 0.9033, 0.0389], ["O", 0.5698, 0.7342, 0.7572], ["Ti", 0.0308, 0.568, 0.5557], ["Ti", 0.2809, 0.4944, 0.4543], ["O", 0.5746, 0.6056, 0.2274], ["La", 0.7434, 0.4317, 0.5461], ["O", 0.2481, 0.3473, 0.407], ["O", 0.7432, 0.4376, 0.3067], ["Ti", 0.0373, 0.5245, 0.9883], ["Ti", 0.8444, 0.6912, 0.0145], ["O", 0.4407, 0.2011, 0.0583], ["O", 0.4041, 0.3947, 0.7906], ["O", 0.1332, 0.5487, 0.4199], ["O", 0.4527, 0.9079, 0.6534], ["Ti", 0.4414, 0.3319, 0.9482], ["La", 0.0786, 0.3902, 0.2844], ["O", 0.5286, 0.3764, 0.586], ["Ti", 0.3374, 0.8413, 0.5761], ["O", 0.5091, 0.745, 0.0263], ["O", 0.2779, 0.4869, 0.6145], ["Ti", 0.8045, 0.9691, 0.2851], ["O", 0.803, 0.7636, 0.8788], ["La", 0.7613, 0.3686, 0.8778], ["O", 0.928, 0.3254, 0.4098], ["Ti", 0.9694, 0.227, 0.0267], ["La", 0.6355, 0.8827, 0.534], ["O", 0.7496, 0.7212, 0.1376], ["La", 0.9085, 0.162, 0.5324], ["La", 0.4628, 0.5693, 0.6755], ["La", 0.4353, 0.8714, 0.8737], ["O", 0.0356, 0.7631, 0.4431], ["O", 0.0784, 0.8498, 0.8288], ["O", 0.3074, 0.0696, 0.2149], ["O", 0.3106, 0.74, 0.7312], ["La", 0.3232, 0.6272, 0.1049], ["O", 0.7834, 0.7577, 0.6298], ["O", 0.5592, 0.2337, 0.8129], ["Ti", 0.1691, 0.7192, 0.8121], ["O", 0.6383, 0.03, 0.383], ["O", 0.5576, 0.1292, 0.6023], ["O", 0.2251, 0.2709, 0.1878], ["O", 0.7037, 0.5276, 0.7399], ["La", 0.7768, 0.6573, 0.3333], ["O", 0.379, 0.9221, 0.4283], ["O", 0.3892, 0.5227, 0.329], ["O", 0.0046, 0.6995, 0.0301], ["O", 0.252, 0.7576, 0.9608], ["O", 0.8839, 0.5749, 0.4939], ["O", 0.7068, 0.9382, 0.1583], ["O", 0.3173, 0.199, 0.6536], ["Ti", 0.5738, 0.7989, 0.165], ["O", 0.6039, 0.3587, 0.0013], ["O", 0.1423, 0.5558, 0.87], ["O", 0.3843, 0.6883, 0.5045], ["O", 0.0264, 0.9955, 0.4755], ["O", 0.9551, 0.9081, 0.2225]]}, "structure_after_r2scan": {"lattice_angstrom": [[11.155, -0.109, 0.287], [-0.109, 11.732, -0.115], [0.287, -0.115, 10.857]], "sites_fractional": [["O", 0.863, 0.5297, 0.9822], ["La", 0.1777, 0.3519, 0.7602], ["La", 0.6234, 0.0996, 0.0565], ["O", 0.2023, 0.9367, 0.6255], ["Ti", 0.6667, 0.1218, 0.723], ["Ti", 0.2034, 0.0946, 0.6008], ["O", 0.7234, 0.2378, 0.4535], ["O", 0.0605, 0.6767, 0.6812], ["Ti", 0.2758, 0.1522, 0.047], ["O", 0.8177, 0.885, 0.4023], ["O", 0.6101, 0.5876, 0.4715], ["O", 0.6142, 0.7831, 0.3448], ["O", 0.1944, 0.1239, 0.4396], ["O", 0.9256, 0.3021, 0.1606], ["Ti", 0.8059, 0.28, 0.2906], ["Ti", 0.5886, 0.1628, 0.4076], ["O", 0.8268, 0.1852, 0.9645], ["O", 0.0842, 0.1183, 0.0324], ["O", 0.6105, 0.0287, 0.8508], ["La", 0.97, 0.8547, 0.65], ["O", 0.1898, 0.8708, 0.2586], ["Ti", 0.7177, 0.6888, 0.7417], ["O", 0.2783, 0.2607, 0.9281], ["O", 0.4027, 0.4468, 0.0522], ["O", 0.2925, 0.0107, 0.9732], ["O", 0.4865, 0.9332, 0.1415], ["O", 0.4481, 0.2306, 0.3587], ["O", 0.0173, 0.3587, 0.9319], ["O", 0.8632, 0.1141, 0.2989], ["Ti", 0.4661, 0.275, 0.6747], ["O", 0.4093, 0.7617, 0.2493], ["Ti", 0.2919, 0.1928, 0.322], ["O", 0.6562, 0.2211, 0.2363], ["Ti", 0.3538, 0.9158, 0.2696], ["O", 0.7783, 0.2465, 0.6991], ["O", 0.7703, 0.0217, 0.6378], ["O", 0.0102, 0.4319, 0.6568], ["Ti", 0.0412, 0.8857, 0.3543], ["La", 0.5488, 0.4054, 0.215], ["O", 0.0777, 0.1621, 0.6752], ["O", 0.1236, 0.5208, 0.1242], ["Ti", 0.5058, 0.6568, 0.3694], ["La", 0.1103, 0.9095, 0.0413], ["O", 0.5684, 0.7385, 0.7477], ["Ti", 0.0294, 0.5577, 0.5721], ["Ti", 0.2728, 0.4806, 0.4555], ["O", 0.5601, 0.6077, 0.2095], ["La", 0.7409, 0.4241, 0.5384], ["O", 0.2354, 0.3386, 0.4127], ["O", 0.7443, 0.4258, 0.3058], ["Ti", 0.0414, 0.5253, 0.9896], ["Ti", 0.8481, 0.6843, 0.0059], ["O", 0.4402, 0.2021, 0.0574], ["O", 0.4045, 0.396, 0.7888], ["O", 0.1292, 0.5409, 0.4234], ["O", 0.4479, 0.9223, 0.6668], ["Ti", 0.4441, 0.3304, 0.9473], ["La", 0.0805, 0.3857, 0.2782], ["O", 0.5244, 0.3811, 0.572], ["Ti", 0.3382, 0.8494, 0.5862], ["O", 0.5246, 0.7402, 0.0176], ["O", 0.2729, 0.4965, 0.6196], ["Ti", 0.805, 0.9728, 0.2696], ["O", 0.8092, 0.7517, 0.8619], ["La", 0.7673, 0.3713, 0.874], ["O", 0.9265, 0.3198, 0.4096], ["Ti", 0.9706, 0.2257, 0.0174], ["La", 0.628, 0.8956, 0.5349], ["O", 0.7629, 0.7186, 0.144], ["La", 0.9144, 0.1554, 0.5319], ["La", 0.4631, 0.5719, 0.6702], ["La", 0.4376, 0.8754, 0.8859], ["O", 0.0099, 0.7575, 0.4307], ["O", 0.0799, 0.8473, 0.8372], ["O", 0.3109, 0.0661, 0.218], ["O", 0.3044, 0.7452, 0.731], ["La", 0.3386, 0.6261, 0.1093], ["O", 0.7785, 0.7585, 0.6047], ["O", 0.5588, 0.246, 0.8082], ["Ti", 0.1677, 0.7177, 0.8247], ["O", 0.6349, 0.0243, 0.367], ["O", 0.5578, 0.1386, 0.5928], ["O", 0.2198, 0.2559, 0.1897], ["O", 0.6936, 0.5321, 0.7365], ["La", 0.8046, 0.6847, 0.3623], ["O", 0.381, 0.9298, 0.4309], ["O", 0.3872, 0.5274, 0.3402], ["O", 0.0096, 0.693, 0.0157], ["O", 0.2553, 0.7585, 0.9713], ["O", 0.8859, 0.564, 0.5046], ["O", 0.7114, 0.9337, 0.1391], ["O", 0.3159, 0.2036, 0.6535], ["Ti", 0.5833, 0.7974, 0.1584], ["O", 0.6093, 0.355, 0.0092], ["O", 0.1553, 0.5536, 0.8692], ["O", 0.4099, 0.7139, 0.5118], ["O", 0.0196, 0.9816, 0.4878], ["O", 0.959, 0.9082, 0.2094]]}, "run_times": ["r²SCAN and HSE06 on the channel's crystal in our DFT code (8 atoms): 8 s on 16 vCPUs (Intel Xeon).", "melt, quench and vibrations of the glass with PET-MAD, 6 runs (98 atoms): 758 to 932 s each on 4 vCPUs (Intel Xeon).", "r²SCAN relaxation of the glass in our DFT code, 6 runs (98 atoms): 260 to 879 s each on 16 vCPUs (AMD EPYC, Intel Xeon).", "levels of the glass in our DFT code, once with HSE06 and twice with dielectric-dependent PBE0, 6 runs (98 atoms): 252 to 942 s each on 16 vCPUs (AMD EPYC, Intel Xeon).", "melt and quench of the insulator on the channel with PET-MAD, 10 runs (278 atoms): 784 to 2,990 s each on 16 vCPUs (AMD EPYC, Intel Xeon).", "r²SCAN relaxation of the stack in our DFT code, 10 runs (374 atoms): 285 to 459 s each on 16 vCPUs (Intel Xeon)."]}